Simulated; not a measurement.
{"formula": "Ag2Pd3O8", "space_group": "C2/m", "property": "electric field gradients and quadrupole couplings", "method": {"name": "r²SCAN", "program": "dft", "known_error": "In our tests on 74 crystals, none a known magnet or with a U, 83 quadrupole couplings lay typically 10% from the measured ones, but small ones can be far off, and in four salts with nearly degenerate d orbitals Fe's Mössbauer splittings were mostly 1.6 to 3 times too large."}, "notes": ["The gradients are for atoms at rest. Vzz is the tensor's principal value of largest size. A coupling is the size of eQVzz/h, for the isotope's tabulated quadrupole moment Q (Stone, IAEA, INDC(NDS)-0833, 2021). A site's number counts its element's sites in the structure's order.", "The gradients are those of the magnetic state, whose order, uneven filling of the orbitals or slight distortion can give a site a gradient or an asymmetry that the structure's symmetry forbids. Where it makes a site's atoms differ, the largest is given. An NQR line leaves out the hyperfine field of that order, which would split it.", "The remaining notes are on the crystal's structure and ground state.", "Without a U, r²SCAN can turn an insulating oxide or halide with moments into a metal.", "r²SCAN can give a metal moments that are too large, or that the real one lacks, and can choose the wrong order."], "caution": "Some of these results are doubtful; see the notes after them.", "values": {"sites": {"Ag": {"Vzz_1e21_V_per_m2": -7.52, "asymmetry": 0.03}, "Pd1": {"Vzz_1e21_V_per_m2": null}, "Pd2": {"Vzz_1e21_V_per_m2": null}, "O1": {"Vzz_1e21_V_per_m2": -5.1, "asymmetry": 0.26, "Vzz_axis": "along a", "isotope": "17O", "quadrupole_coupling_size_MHz": 3.16, "highest_NQR_line_MHz": 0.934}, "O2": {"Vzz_1e21_V_per_m2": -14.2, "asymmetry": 0.2, "Vzz_axis": "at 87° to its shortest bond (to Pd)", "isotope": "17O", "quadrupole_coupling_size_MHz": 8.8, "highest_NQR_line_MHz": 2.62}, "O3": {"Vzz_1e21_V_per_m2": -4.8, "asymmetry": 0.27, "Vzz_axis": "at 81° to its shortest bond (to Pd)", "isotope": "17O", "quadrupole_coupling_size_MHz": 2.97, "highest_NQR_line_MHz": 0.879}}}, "structure": {"cell": {"a": 10.709, "b": 6.099, "c": 5.164, "beta": 106.54}, "sites": [["Ag", "4i", 0.2837, 0, 0.8847], ["Pd", "2a", 0, 0, 0], ["Pd", "4h", 0, 0.2541, 0.5], ["O", "4i", 0.0989, 0, 0.3934], ["O", "4i", 0.397, 0, 0.5753], ["O", "8j", 0.1124, 0.2215, 0.8801]], "relaxed_in": "r²SCAN", "starting_structure": "a calculated one from the Alexandria database"}, "ground_state": {"method": "r²SCAN", "program": "dft", "energy_above_hull_meV_per_atom": 63, "magnetic_order": "ferromagnetic", "kind_of_order_is_decided_in_this_method": false}, "notes_on_the_results": {"notes": ["In 10²¹ V/m², Vzz comes out as +0.52 (asymmetry 0.23) at Pd1 and −1.51 (asymmetry 0.02) at Pd2. That isn't given as a value, since it's what is left of large parts that cancel, on which our codes have disagreed.", "By Löwdin's projections, O1's p orbital along the axis of Vzz holds 1.70 electrons, and the two across it 1.57 each on average; O2's p orbital along the axis of Vzz holds 1.84 electrons, and the two across it 1.50 each on average; O3's p orbital along the axis of Vzz holds 1.70 electrons, and the two across it 1.58 each on average. These counts move charge from anions to cations, so they compare only between sites with like neighbours, and to about 0.03 electron. In our tests such counts followed large changes of a gradient, but not always those of about 10%.", "At Ag, a coarser mesh of k-points may change the gradient by up to a quarter, or by 0.04 × 10²¹ V/m² where it is small.", "The remaining notes are on the crystal's structure and ground state.", "The magnetic order is undecided, since the lowest states are too close to rank with confidence."]}, "run_times": {"this_property": ["r²SCAN single point with electric field gradients, 2 runs (13 atoms, spin-polarised): 50 s (576 k-points) and 1.8 min (1,152 k-points) on 16 vCPUs (AMD EPYC).", "r²SCAN single point (13 atoms, 576 k-points, spin-polarised): 70 s on 16 vCPUs (AMD EPYC).", "Together these used 61 vCPU-minutes."]}}